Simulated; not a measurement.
{"formula": "LuN", "space_group": "Fm-3m", "property": "Seebeck coefficient against doping and temperature", "of": {"carriers": "electrons"}, "method": {"name": "Boltzmann equation at a constant relaxation time, on r²SCAN's bands with spin–orbit coupling", "program": "The DFT code and BoltzTraP2 26.3.1", "known_error": "In our tests on 18 doped crystals with gaps under 1 eV in r²SCAN, it missed 76 measured coefficients by 24 μV/K in the median, and nine in ten by under 100."}, "notes": ["BoltzTraP2 interpolated the bands from 182 k-points that symmetry leaves distinct, and misses further points near the edges by about 1 meV.", "The undoped values hang on the gap, and the coefficient above all on the assumption that electrons and holes have the same relaxation time.", "Each mass is that of one parabolic band with as many electrons and the same conductivity or Seebeck coefficient. Those are of the electrons alone, and count the undoped crystal's own among them.", "While one sign of carrier conducts, the coefficient depends on how the relaxation time changes with energy, and not on its length. The second set of values has scattering in proportion to the density of states, which in doped crystals missed measurements by more, nearly always falling short, and sometimes had the wrong sign.", "The highest power factor is sought among the dopings of 10¹⁷ to 10²¹ per cm³ that give the coefficient the carriers' own sign, and leave the Fermi level within 0.5 eV of the gap.", "Doping only moves the Fermi level in the static crystal's bands, which is crude at 10²¹ per cm³. Phonon drag and polarons are left out, and whether the crystal can be so doped or so heated isn't calculated."], "caution": "Some of these results are doubtful; see the notes after them.", "values": {"net_doping_per_cm3": [1e+18, 1e+19, 1e+20, 1e+21], "seebeck_coefficient_microvolt_per_K": {"300 K": [-297, -212, -71, null], "600 K": [-121, -184, -128, null], "900 K": [-91, -116, -156, null]}, "seebeck_coefficient_with_scattering_by_density_of_states_microvolt_per_K": {"300 K": [-300, -166, -40, null], "600 K": [-185, -186, -83, null], "900 K": [-148, -151, -112, null]}, "conductivity_over_relaxation_time_1e18_per_ohm_m_s": {"300 K": [0.24, 1.6, 14, null], "600 K": [1.9, 2.5, 14, null], "900 K": [5.4, 5.8, 14, null]}, "undoped_seebeck_coefficient_microvolt_per_K": {"300 K": -171, "600 K": -111, "900 K": -88}, "undoped_seebeck_coefficient_with_scattering_by_density_of_states_microvolt_per_K": {"300 K": -284, "600 K": -183, "900 K": -148}, "undoped_conductivity_over_relaxation_time_1e18_per_ohm_m_s": {"300 K": 0.15, "600 K": 1.9, "900 K": 5.4}, "undoped_carriers_of_each_sign_per_cm3": {"300 K": 6.5e+17, "600 K": 9e+18, "900 K": 2.8e+19}, "fermi_level_above_the_conduction_band_bottom_eV": {"300 K": [-0.05, 0.01, 0.14, null], "600 K": [-0.05, -0.02, 0.12, null], "900 K": [-0.04, -0.02, 0.1, null]}, "conductivity_mass_in_electron_masses": {"300 K": [0.17, 0.17, 0.2, null], "600 K": [0.19, 0.19, 0.21, null], "900 K": [0.21, 0.21, 0.22, null]}, "seebeck_mass_in_electron_masses": {"300 K": [0.5, 0.5, 0.52, null], "600 K": [0.52, 0.52, 0.53, null], "900 K": [0.54, 0.54, 0.55, null]}, "highest_power_factor_over_relaxation_time_1e10_W_per_m_K2_s": {"300 K": 8.5, "600 K": 22, "900 K": 39}, "doping_at_that_power_factor_per_cm3": {"300 K": 3e+19, "600 K": 1e+20, "900 K": 2e+20}, "seebeck_coefficient_at_that_power_factor_microvolt_per_K": {"300 K": -139, "600 K": -128, "900 K": -117}, "gap_of_these_bands_eV": 0.16}, "structure": {"cell": {"a": 4.737}, "sites": [["Lu", "4a", 0, 0, 0], ["N", "4b", 0.5, 0.5, 0.5]], "relaxed_in": "r²SCAN", "starting_structure": "a measured one from the Crystallography Open Database"}, "ground_state": {"method": "r²SCAN", "program": "dft", "energy_above_hull_meV_per_atom": 0, "magnetic_order": "none"}, "notes_on_the_results": {"notes": ["The undoped crystal's own electrons and holes change the coefficient by 10 μV/K or more up to 10¹⁸ per cm³ at 300 K, up to 10¹⁹ at 600 K and up to 10²⁰ at 900 K, and the second set's often at heavier doping and lower temperature too. Those values hang on the gap, and on giving electrons and holes the same relaxation time. r²SCAN usually makes a gap too narrow.", "The bands have a gap of 0.16 eV, against a gap of 0.20 eV without spin–orbit coupling.", "Within 0.3 eV of their bottom, the conduction bands have minima at X (3 valleys). Valleys with a barrier of under 15 meV between them count as one.", "A null Seebeck coefficient at one doping is where the Fermi level would lie over 0.5 eV beyond the gap, which wasn't calculated.", "The remaining notes are on the crystal's structure and ground state.", "In r²SCAN, a gap as narrow as this crystal's is often half the real one, or less."]}, "run_times": {"this_property": ["r²SCAN+SOC single point with band energies, 4 runs (2 atoms, 9×9×9 k-mesh): from 4 s (bands at 37 k-points) to 10 s (bands at 79 k-points) on 4 vCPUs (AMD EPYC), summing to 26 s.", "BoltzTraP2, band interpolation and Boltzmann transport (2 atoms, 4 bands, 182 irreducible k-points): 30 s on 4 vCPUs (AMD EPYC).", "BoltzTraP2, band interpolation and search for valleys (2 atoms, 4 bands, 182 irreducible k-points): 35 s on 4 vCPUs (AMD EPYC).", "Together these used 6.1 vCPU-minutes."]}}